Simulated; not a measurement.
{"formula": "CuIn3P2Te2", "space_group": "P-4m2", "property": "Pockels effect", "method": {"name": "r²SCAN perturbation theory for χ⁽²⁾, the Raman tensors and the Born charges, and r²SCAN+rVV10 finite displacements for the vibrations at Γ, in a clamped cell at 0 K and at low optical frequency", "program": "The DFT code, with our own scripts for combining those by Veithen, Gonze and Ghosez's formula", "known_error": "The error of these figures isn't known, since our tests against measurement counted no such run."}, "notes": ["Copper's filled 3d levels lie too high in r²SCAN, which often makes the gap far too narrow, so the electrons' response may be several times too large.", "If spin–orbit coupling, which this response leaves out, makes the real gap narrower than r²SCAN's is without it, the electrons' response is probably larger, and if it closes or inverts the gap these values don't hold.", "The remaining notes are on the crystal's structure and ground state.", "The ground state's two gaps alone don't show whether spin–orbit coupling has inverted the bands.", "r²SCAN+rVV10 puts Cu's and Ag's filled d levels too high, so such a compound's gap is typically 0.6 to 1.1 eV too narrow, and can close.", "With spin–orbit coupling a gap in r²SCAN+rVV10 is usually too narrow, unless the bands are inverted, so it needn't be nearer the real one than the gap without."], "caution": "Some of these results are doubtful; see the notes after them.", "structure": {"cell": {"a": 4.262, "c": 12.137}, "sites": [["Cu", "1a", 0, 0, 0], ["In", "1d", 0, 0, 0.5], ["In", "2f", 0.5, 0.5, 0.2639], ["P", "2g", 0, 0.5, 0.3817], ["Te", "2g", 0, 0.5, 0.8845]], "relaxed_in": "r²SCAN+rVV10", "starting_structure": "a calculated one, made by putting other elements into a structure from the Materials Project or the Crystallography Open Database and relaxing it with the learned potential PET-OMat"}, "values": {"largest_r_pm_per_V": null, "largest_n3r_pm_per_V": null, "largest_n3r_over_the_permittivity_along_the_field_pm_per_V": null}, "ground_state": {"method": "r²SCAN+rVV10", "program": "dft", "energy_above_hull_meV_per_atom": 12, "magnetic_order": "none"}, "notes_on_the_results": {"notes": ["This run failed a check, so its figures are only in these notes, as calculated, and aren't given as values. In r²SCAN+rVV10 the least direct gap is only 0.31 eV, under our limit of 0.7 eV, below which a response of third order depends strongly on the gap, and may not be converged.", "The electrons' response keeps r²SCAN's own gap, which is about 0.3 eV on its k-mesh, though a mesh can miss the band edges. The cell is clamped, as above its acoustic resonances, so the part that a piezoelectric strain adds is left out.", "r in pm/V, with its electrons' and its ions' parts in brackets, and x, y and z along a, b and c: r₁₃ = −6.56 (−7.20, +0.64), r₅₁ = −6.44 (−6.91, +0.47), and symmetry gives the rest.", "The largest coefficient for any polarisation of the light and direction of the field is 7.49 pm/V, for light polarised at θ = 55° from z and φ = 0° from x, and a field at θ = 54° from z and φ = 0° from x. The clamped permittivity along that field is 13.9.", "Of that coefficient, taken as positive, the electrons give +8.09 pm/V and the ions −0.61. The ions' largest parts come from the vibrations at 166 cm⁻¹ (−0.51 pm/V, with its kinetic energy 52% on Te and 47% on In), 296 cm⁻¹ (−0.20 pm/V, with 82% on P and 18% on In) and 178 cm⁻¹ (+0.18 pm/V, with 61% on Cu and 38% on Te).", "The electrons' refractive index n at low frequency is 3.342 for light polarised across c and 3.411 along it. A field E changes the refractive index n by −n³rE/2.", "The product n³r reaches 285 pm/V, for about the same light and field as r.", "The ratio of n³r to the clamped permittivity along the field reaches 20.5 pm/V, for about the same light and field as r."]}, "run_times": {"this_property": ["r²SCAN DFPT Raman tensors and χ⁽²⁾ with their ground state (8 atoms, 72 k-points, 2,400-point k-mesh for the density and further k-points of its own for the field's response): 19 min on 16 vCPUs (AMD EPYC).", "r²SCAN+rVV10 finite-difference Γ-point phonons with their ground state (8 atoms, 243 k-points): 81 s on 16 vCPUs (AMD EPYC).", "r²SCAN DFPT permittivity and Born charges with their ground state (8 atoms, 243 k-points, 1,944-point k-mesh for the density and further k-points of its own for the field's response): 49 s on 16 vCPUs (AMD EPYC).", "Together these used 5.7 vCPU-hours."]}}